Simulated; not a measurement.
{"series": "Ions by the loss of X from HfFX3, in the gas", "what_changes": "the ligand X", "about": "These values are gathered from the members' own records, and the series may have further members that aren't given here. A pair of members is compared in the methods that have both. The methods disagree on it if two put it in opposite orders, each by more than any stated margin, and it's otherwise too close to tell if one is within that margin. Signs are counted likewise. A percentage is null where the mean size is within the margin. Agreement between methods doesn't show that they're right.", "quantities": [{"quantity": "the threshold at 0 K of dissociative attachment, with the electron on what is lost, in eV", "methods_and_checks": ["A threshold is the least energy that an electron has to bring for the parts at rest, with no barrier or resonance calculated, and a negative one means that the step gives out energy. Single points in PySCF, in a triple-zeta basis with diffuse functions (quadruple zeta for CCSD(T)), on ωB97X-D3(BJ) structures, with a shared spin–orbit shift and, unless the value is vertical, zero-point energy. A member may never have been made. Each ion has the lowest form that any start reached. Other isomers weren't searched for, and may lie lower. Thresholds of attachment aren't checked against measurements."], "members": [{"member": "e⁻ + HfFCl3 → HfFCl2 + Cl⁻ (X = Cl)", "ωB97M-V": 1.67, "PBE0-D3(BJ)": 1.67, "r²SCAN-D4": 1.69, "B2GP-PLYP-D3(BJ)": 1.75, "CCSD(T)": 1.7}, {"member": "e⁻ + HfF(NMe2)3 → HfF(NMe2)2 + NMe2⁻ (X = NMe2, dimethylamido)", "ωB97M-V": 3.65, "PBE0-D3(BJ)": 3.52, "r²SCAN-D4": 3.43, "B2GP-PLYP-D3(BJ)": 3.71}, {"member": "e⁻ + HfF(OH)3 → HfF(OH)2 + OH⁻ (X = OH, hydroxo)", "ωB97M-V": 4.01, "PBE0-D3(BJ)": 3.94, "r²SCAN-D4": 3.94, "B2GP-PLYP-D3(BJ)": 3.97, "CCSD(T)": 3.94}], "agreement": {"margin": 0.05, "all methods": {"on_each_member's_sign": {"agree": 3, "disagree": 0}, "on_each_pair's_order": {"agree": 3, "disagree": 0}}, "PBE0-D3(BJ) against ωB97M-V": {"on_each_member's_sign": {"agree": 3, "disagree": 0}, "on_each_pair's_order": {"agree": 3, "disagree": 0}, "mean_difference": -0.0667, "mean_absolute_difference_as_percent_of_the_mean_size": 2.1, "mean_absolute_difference_in_changes_between_members_as_percent_of_their_mean_size": 5.6}, "r²SCAN-D4 against ωB97M-V": {"on_each_member's_sign": {"agree": 3, "disagree": 0}, "on_each_pair's_order": {"agree": 3, "disagree": 0}, "mean_difference": -0.09, "mean_absolute_difference_as_percent_of_the_mean_size": 3.3, "mean_absolute_difference_in_changes_between_members_as_percent_of_their_mean_size": 10.3}, "B2GP-PLYP-D3(BJ) against ωB97M-V": {"on_each_member's_sign": {"agree": 3, "disagree": 0}, "on_each_pair's_order": {"agree": 3, "disagree": 0}, "mean_difference": 0.0333, "mean_absolute_difference_as_percent_of_the_mean_size": 1.9, "mean_absolute_difference_in_changes_between_members_as_percent_of_their_mean_size": 5.1}, "CCSD(T) against ωB97M-V": {"on_each_member's_sign": {"agree": 2, "disagree": 0}, "on_each_pair's_order": {"agree": 1, "disagree": 0}, "mean_difference": -0.02, "mean_absolute_difference_as_percent_of_the_mean_size": 1.8, "mean_absolute_difference_in_changes_between_members_as_percent_of_their_mean_size": 4.3}}}, {"quantity": "the threshold at 0 K of dissociative ionisation, in eV", "methods_and_checks": ["A threshold is the least energy that an electron has to bring for the parts at rest, with no barrier or resonance calculated, and a negative one means that the step gives out energy. Single points in PySCF, in a triple-zeta basis with diffuse functions (quadruple zeta for CCSD(T)), on ωB97X-D3(BJ) structures, with a shared spin–orbit shift and, unless the value is vertical, zero-point energy. A member may never have been made. Each ion has the lowest form that any start reached. Other isomers weren't searched for, and may lie lower. The check that follows covers only the members that are marked as within it. On 16 measured thresholds of dissociative ionisation (of halomethanes, three hydrides and three carbonyls), ωB97M-V is off by a mean of 0.25 eV (2.1%), which passes the limit of 3% that was set beforehand, as do its trends."], "members": [{"member": "e⁻ + HfFCl3 → HfFCl2⁺ + Cl + 2 e⁻ (X = Cl)", "ωB97M-V": 13.11, "PBE0-D3(BJ)": 13.05, "r²SCAN-D4": 13.13, "B2GP-PLYP-D3(BJ)": 13.13, "CCSD(T)": 13.11}, {"member": "e⁻ + HfF(NMe2)3 → HfF(NMe2)2⁺ + NMe2 + 2 e⁻ (X = NMe2, dimethylamido)", "ωB97M-V": 10.08, "PBE0-D3(BJ)": 9.9, "r²SCAN-D4": 9.85, "B2GP-PLYP-D3(BJ)": 10.09}, {"member": "e⁻ + HfF(OH)3 → HfF(OH)2⁺ + OH + 2 e⁻ (X = OH, hydroxo)", "ωB97M-V": 12.58, "PBE0-D3(BJ)": 12.43, "r²SCAN-D4": 12.49, "B2GP-PLYP-D3(BJ)": 12.62, "CCSD(T)": 12.64}], "agreement": {"margin": 0.05, "all methods": {"on_each_member's_sign": {"agree": 3, "disagree": 0}, "on_each_pair's_order": {"agree": 3, "disagree": 0}}, "PBE0-D3(BJ) against ωB97M-V": {"on_each_member's_sign": {"agree": 3, "disagree": 0}, "on_each_pair's_order": {"agree": 3, "disagree": 0}, "mean_difference": -0.13, "mean_absolute_difference_as_percent_of_the_mean_size": 1.1, "mean_absolute_difference_in_changes_between_members_as_percent_of_their_mean_size": 4.0}, "r²SCAN-D4 against ωB97M-V": {"on_each_member's_sign": {"agree": 3, "disagree": 0}, "on_each_pair's_order": {"agree": 3, "disagree": 0}, "mean_difference": -0.1, "mean_absolute_difference_as_percent_of_the_mean_size": 1.0, "mean_absolute_difference_in_changes_between_members_as_percent_of_their_mean_size": 8.3}, "B2GP-PLYP-D3(BJ) against ωB97M-V": {"on_each_member's_sign": {"agree": 3, "disagree": 0}, "on_each_pair's_order": {"agree": 3, "disagree": 0}, "mean_difference": 0.0233, "mean_absolute_difference_as_percent_of_the_mean_size": 0.2, "mean_absolute_difference_in_changes_between_members_as_percent_of_their_mean_size": 1.0}, "CCSD(T) against ωB97M-V": {"on_each_member's_sign": {"agree": 2, "disagree": 0}, "on_each_pair's_order": {"agree": 1, "disagree": 0}, "mean_difference": 0.03, "mean_absolute_difference_as_percent_of_the_mean_size": 0.2, "mean_absolute_difference_in_changes_between_members_as_percent_of_their_mean_size": 11.3}}}, {"quantity": "the threshold at 0 K of dissociative attachment, with the electron on what remains, in eV", "methods_and_checks": ["A threshold is the least energy that an electron has to bring for the parts at rest, with no barrier or resonance calculated, and a negative one means that the step gives out energy. Single points in PySCF, in a triple-zeta basis with diffuse functions (quadruple zeta for CCSD(T)), on ωB97X-D3(BJ) structures, with a shared spin–orbit shift and, unless the value is vertical, zero-point energy. A member may never have been made. Each ion has the lowest form that any start reached. Other isomers weren't searched for, and may lie lower. Thresholds of attachment aren't checked against measurements."], "members": [{"member": "e⁻ + HfFCl3 → HfFCl2⁻ + Cl (X = Cl)", "ωB97M-V": 3.92, "PBE0-D3(BJ)": 3.99, "r²SCAN-D4": 4.17, "B2GP-PLYP-D3(BJ)": 3.94, "CCSD(T)": 3.79}, {"member": "e⁻ + HfF(NMe2)3 → HfF(NMe2)2⁻ + NMe2 (X = NMe2, dimethylamido)", "ωB97M-V": 3.75, "PBE0-D3(BJ)": 3.62, "r²SCAN-D4": 3.59, "B2GP-PLYP-D3(BJ)": 3.77}, {"member": "e⁻ + HfF(OH)3 → HfF(OH)2⁻ + OH (X = OH, hydroxo)", "ωB97M-V": 5.04, "PBE0-D3(BJ)": 4.89, "r²SCAN-D4": 5.01, "B2GP-PLYP-D3(BJ)": 5.02, "CCSD(T)": 4.94}], "agreement": {"margin": 0.05, "all methods": {"on_each_member's_sign": {"agree": 3, "disagree": 0}, "on_each_pair's_order": {"agree": 3, "disagree": 0}}, "PBE0-D3(BJ) against ωB97M-V": {"on_each_member's_sign": {"agree": 3, "disagree": 0}, "on_each_pair's_order": {"agree": 3, "disagree": 0}, "mean_difference": -0.07, "mean_absolute_difference_as_percent_of_the_mean_size": 2.8, "mean_absolute_difference_in_changes_between_members_as_percent_of_their_mean_size": 17.1}, "r²SCAN-D4 against ωB97M-V": {"on_each_member's_sign": {"agree": 3, "disagree": 0}, "on_each_pair's_order": {"agree": 3, "disagree": 0}, "mean_difference": 0.02, "mean_absolute_difference_as_percent_of_the_mean_size": 3.5, "mean_absolute_difference_in_changes_between_members_as_percent_of_their_mean_size": 31.8}, "B2GP-PLYP-D3(BJ) against ωB97M-V": {"on_each_member's_sign": {"agree": 3, "disagree": 0}, "on_each_pair's_order": {"agree": 3, "disagree": 0}, "mean_difference": 0.00667, "mean_absolute_difference_as_percent_of_the_mean_size": 0.5, "mean_absolute_difference_in_changes_between_members_as_percent_of_their_mean_size": 3.1}, "CCSD(T) against ωB97M-V": {"on_each_member's_sign": {"agree": 2, "disagree": 0}, "on_each_pair's_order": {"agree": 1, "disagree": 0}, "mean_difference": -0.115, "mean_absolute_difference_as_percent_of_the_mean_size": 2.6, "mean_absolute_difference_in_changes_between_members_as_percent_of_their_mean_size": 2.7}}}]}